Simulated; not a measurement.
{"formula": "Cs3RhCl7", "space_group": "P4/mbm", "property": "magnetic ordering temperature, exchange couplings and magnons", "method": {"name": "r²SCAN+rVV10 fit to collinear orders' energies, with a classical Monte Carlo", "program": "The DFT code and UppASD 6.0.2", "known_error": "On insulators in our tests, it came within a quarter of the measured ordering temperature for 8 of 17, and was mostly too high."}, "notes": ["These values belong to the calculated collinear order, which may well not be the real one, and another order would have others.", "The couplings are from the energies of collinear orders, with the relaxed crystal held. 9 runs were made, in cells of up to 44 atoms. The k-meshes have 16 to 36 points.", "The Curie–Weiss temperature is much rougher than an ordering temperature, and can have the wrong sign where couplings compete.", "With the same couplings, quantum spins S would have mean-field and Curie–Weiss temperatures (S + 1)/S times as large as these classical ones.", "The remaining notes are on the crystal's structure and ground state.", "Without a U, the gap in r²SCAN+rVV10 of a compound with moments on an open d shell can be several times too narrow.", "r²SCAN+rVV10 can choose the wrong magnetic order, or give one to a crystal that really has none."], "caution": "Some of these results are doubtful; see the notes after them.", "structure": {"cell": {"a": 9.82, "c": 7.085}, "sites": [["Cs", "2a", 0, 0, 0], ["Cs", "4h", 0.1793, 0.6793, 0.5], ["Rh", "2d", 0, 0.5, 0], ["Cl", "2b", 0, 0, 0.5], ["Cl", "4g", 0.1692, 0.6692, 0], ["Cl", "8k", 0.3824, 0.8824, 0.23]], "relaxed_in": "r²SCAN+rVV10", "starting_structure": "a calculated one from the Alexandria database"}, "values": {"neel_temperature_K": null}, "ground_state": {"method": "r²SCAN+rVV10", "program": "dft", "energy_above_hull_meV_per_atom": 32, "magnetic_order": "antiferromagnetic"}, "notes_on_the_results": {"notes": ["The fit is too poor for any of the figures below to be given as a value. Such a misfit comes from couplings of more than two spins, from orbitals that are filled differently in different orders, or from longer couplings than could be fitted.", "They are fitted to E = −Σ J e·e over pairs of unit vectors, so a positive J favours parallel spins. There are 2 couplings, out to 7.1 Å, which take in those of longer bonds. The fit misses the energies by 0.42 meV per spin, where those energies span 4.3 meV per spin. The spins are Rh 1.0 μB, by the orders' net moments.", "The chief couplings in meV, each with the first atom's number of such neighbours and how their spins lie: Rh–Rh +0.42 (4 at 6.94 Å, half opposed), −1.42 (2 at 7.09 Å, opposed).", "All of one atom's couplings add up to: Rh +2.83 meV. In such a sum each counts as positive where it favours this order. In the model, parallel spins lie 2.0 meV per spin above this order, with the structure held.", "Cooled in UppASD, the model ends in another collinear order, 0.84 meV per spin below this order. That gain is 37.3% of the cooled state's energy. In that state the Rh–Rh pairs at 6.94 Å that are opposed in this order have a mean cosine of +1.00.", "In a classical Monte Carlo (UppASD) the cooled state orders at 11 K, against 17 K in mean field. That state isn't the collinear order that was calculated. The Curie–Weiss temperature is −4.4 K for these classical spins.", "The remaining notes are on the crystal's structure and ground state.", "The ground state leaves out spin–orbit coupling, which is strong on Rh, and can change or remove the moments, and with them the order and any gap."]}, "run_times": {"this_property": ["r²SCAN+rVV10 single point, 9 runs (spin-polarised): from 14 s (22 atoms, 36 k-points) to 54 s (44 atoms, 3×3×3 k-mesh) on 16 vCPUs (Intel Xeon), summing to 4.4 min.", "UppASD, classical Heisenberg Monte Carlo temperature scan with the model's ground state (4 spins and 12 couplings per cell, supercells of some thousands of spins): 32 s on 16 vCPUs (AMD EPYC).", "Together these used 79 vCPU-minutes."]}}